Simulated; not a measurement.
{"formula": "Sr2PdAu4Sn3", "space_group": "P-4m2", "property": "Mössbauer parameters", "of": {"nucleus": "119Sn"}, "method": {"name": "r²SCAN", "program": "our DFT code", "known_error": "In our tests its isomer shifts missed 27 measured ones by 0.12 mm/s on average, and its splittings were typically a quarter off, and too large for tin(II)."}, "notes": ["The parameters are for atoms at rest. Velocities are for the γ ray of 23.87 keV. The splitting has the sign of eQVzz, for the excited level's tabulated quadrupole moment Q of −132 mb (Stone, IAEA, INDC(NDS)-0833, 2021). A site's number counts its element's sites in the structure's order.", "The isomer shift is against CaSnO₃ or SnO₂, from the density at the nucleus by a straight line that is fitted to the measured shifts of 27 sites. How well it ranks similar crystals hasn't been tested.", "Spin–orbit coupling is left out, which can move the gradients at and beside Au and Sn. In our tests it moved some heavy elements' by next to nothing, and Bi's in Bi₂Se₃ by over half."], "values": {"sites": {"Sn1": {"isomer_shift_mm_per_s": 1.96, "quadrupole_splitting_mm_per_s": 0.25, "Vzz_1e21_V_per_m2": -2.98, "asymmetry": 0, "Vzz_axis": "along c"}, "Sn2": {"isomer_shift_mm_per_s": 1.84, "quadrupole_splitting_mm_per_s": -0.04, "Vzz_1e21_V_per_m2": 0.42, "asymmetry": 0.66, "Vzz_axis": "at right angles to c"}}, "mean_isomer_shift_mm_per_s": 1.88}, "structure": {"cell": {"a": 4.585, "c": 11.426}, "sites": [["Sr", "2g", 0, 0.5, 0.243], ["Pd", "1a", 0, 0, 0], ["Au", "1c", 0.5, 0.5, 0.5], ["Au", "1d", 0, 0, 0.5], ["Au", "2g", 0, 0.5, 0.8653], ["Sn", "1b", 0.5, 0.5, 0], ["Sn", "2g", 0, 0.5, 0.6321]], "relaxed_in": "r²SCAN", "starting_structure": "a calculated one from the Alexandria database"}, "ground_state": {"method": "r²SCAN", "program": "our DFT code", "energy_above_hull_meV_per_atom": 62, "magnetic_order": "none"}, "repeats": [{"of": "a Mössbauer calculation", "report": ["Mössbauer parameters of ¹¹⁹Sn, by VASP in r²SCAN, for the crystal at rest and without moments. Every atom is held where it was in our DFT code's calculation of the quadrupole splitting.", "Sn1: quadrupole splitting +0.27 mm/s, from Vzz = −3.30 along c and η = 0.", "Sn2: quadrupole splitting +0.04 mm/s, from Vzz = −0.42 at right angles to c and η = 0.55 (a coarser mesh of k-points changes it by 0.01 mm/s).", "Vzz is in 10²¹ V/m², and the splitting is for Q = −132 mb.", "Spin–orbit coupling is left out, which can move the gradients at and beside Au and Sn.", "By ABINIT in r²SCAN, with every atom held where it was in our DFT code's calculation, the isomer shift of ¹¹⁹Sn is +1.97 mm/s at Sn1 and +1.85 mm/s at Sn2, with a mean of +1.89. ABINIT freezes the core electrons, so it has a straight-line calibration of its own, which misses 27 measured sites by 0.12 mm/s on average.", "ABINIT's shift is for our DFT code's structure, and comes from a line of its own, fitted to nearly the same measured crystals. The number of sites follows from the structure, which the repeat holds, so it isn't checked."]}], "notes_on_the_results": {"notes": ["At Sn2, a coarser mesh of k-points changes the quadrupole splitting by 0.01 mm/s.", "By Löwdin's projections, Sn1's valence shell holds 1.50 s and 2.98 p electrons, of which the p orbital along the axis of Vzz holds 1.01 electrons, and the two across it 0.98 each on average; Sn2's valence shell holds 1.47 s and 3.07 p electrons, of which the p orbital along the axis of Vzz holds 1.04 electrons, and the two across it 1.01 each on average. These counts move charge from anions to cations, so they compare only between sites with like neighbours, and to about 0.03 electron. In our tests an imbalance of under 0.2 electron followed the gradient poorly. In a few test crystals an s electron was worth about +3.6 mm/s of shift, and a p electron −0.4."]}, "run_times": {"this_property": ["Our DFT code, r²SCAN single point with electric field gradients (10 atoms, 1,620 k-points): 20 s on 16 vCPUs (AMD EPYC).", "Our DFT code, r²SCAN single point with electric field gradients (10 atoms, 768 k-points): 70 s on 4 vCPUs (Intel Xeon).", "Our DFT code, r²SCAN single point (10 atoms, 384 k-points): 60 s on 4 vCPUs (Intel Xeon).", "Together these used 14 vCPU-minutes."]}}